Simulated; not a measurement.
{"formula": "C6H4N2S2", "space_group": "P2_12_12_1", "property": "relaxed structure and formation energy", "method": {"name": "r²SCAN+rVV10", "program": "dft", "known_error": "On molecular and organic crystals with hydrogen in our tests, none with a Hubbard U, it put 14 formation energies 0.1 eV per atom below their measured enthalpies, and made volumes 5% too small, on average. Its competing phases and elements may have used any of our builds. Put on one zero, their energies agreed within 0.13 meV per atom in nine of ten, but about one magnetic run in fifty ended in another state."}, "notes": ["The hull is built from a list of measured and predicted phases of these elements, in the same method. Most of those were relaxed by a learned potential and then loosely by DFT, which in a few left the potential's cell as it was.", "The formation energy leaves out zero-point energy, which matters with so much hydrogen.", "The cohesive energy is relative to free atoms, and not to free molecules.", "An organic compound can lie far above the hull and still keep, since its bonds change only over high barriers.", "The groups are judged by their atoms' distances, and leave out bonds to metals.", "A label such as C1 counts that element's sites, in the structure's order.", "The formation energy is relative to graphite, H₂ molecules, N₂ molecules and orthorhombic S₈.", "In a crystal of molecules, the gap in r²SCAN+rVV10 was typically 35 to 45% narrower than by G₀W₀ in our tests."], "values": {"formation_energy_eV_per_atom": 0.103, "energy_above_hull_meV_per_atom": 266, "cohesive_energy_eV_per_atom": 4.99, "band_gap_eV": 2.6, "gap_is_direct": false, "least_direct_gap_eV": 2.7, "density_g_per_cm3": 1.67, "volume_Å3_per_atom": 11.97, "magnetic_order": "none", "covalent_groups_of_non_metals_per_formula_unit": {"C6H4N2S2": 1}, "dimensions_of_bonding": 0, "is_polar": false, "nearest_neighbours_Å": {"C–H": 1.08, "C–N": 1.31, "C–C": 1.37, "C–S": 1.71}, "neighbours": {"C1": "1 H at 1.09 Å, 1 N at 1.31 Å and 1 S at 1.72 Å (N–C–S 115°)", "C2": "1 H at 1.08 Å, 1 C at 1.37 Å and 1 S at 1.71 Å (C–C–S 110°)", "C3 and C6": "1 H at 1.08 Å, 1 N at 1.36 Å and 1 C at 1.37 to 1.38 Å (N–C–C 116°)", "C4": "2 C at 1.38 and 1.44 Å (130° apart) and 1 S at 1.73 Å", "C5": "1 N at 1.32 Å, 1 C at 1.44 Å (N–C–C 124°) and 1 S at 1.74 Å", "H1, H2, H3 and H4": "1 C at 1.08 to 1.09 Å", "N1 and N2": "2 C at 1.31 to 1.36 Å (111° apart)", "S1 and S2": "2 C at 1.71 to 1.74 Å (90° apart)"}, "lowest_mixture_of_other_formulas": [{"formula": "(NH4)2S5", "space_group": "P2_1/c", "share_of_atoms": 0.429, "formation_energy_eV_per_atom": -0.3, "structure_is_from": "the Materials Project"}, {"formula": "C", "share_of_atoms": 0.4}, {"formula": "C3H6N6", "space_group": "P2_1/c", "share_of_atoms": 0.143, "formation_energy_eV_per_atom": -0.23}, {"formula": "N2", "space_group": "P4_2/mnm", "share_of_atoms": 0.029, "formation_energy_eV_per_atom": -0.047, "structure_is_from": "the Materials Project"}], "energy_above_that_mixture_meV_per_atom": 266}, "measured": ["The calculation began from the structure of COD 2010400 (doi:10.1107/S0108270194002969).", "Measured: volume 12.85 Å³/atom (293 K, diffraction)."], "structure": {"cell": {"a": 5.718, "b": 5.946, "c": 19.714}, "sites": [["C", "4a", 0.0438, 0.0655, 0.0538], ["C", "4a", 0.0335, 0.7847, 0.6958], ["C", "4a", 0.1462, 0.1531, 0.5559], ["C", "4a", 0.2225, 0.7326, 0.1032], ["C", "4a", 0.2194, 0.4644, 0.642], ["C", "4a", 0.2391, 0.2539, 0.214], ["H", "4a", -0.0275, 0.2023, 0.5398], ["H", "4a", 0.0824, 0.4168, 0.7874], ["H", "4a", 0.0707, 0.7022, 0.4616], ["H", "4a", 0.14, 0.1513, 0.2492], ["N", "4a", 0.1358, 0.4352, 0.1841], ["N", "4a", 0.2524, 0.0328, 0.0284], ["S", "4a", 0.0416, 0.3691, 0.387], ["S", "4a", 0.0556, 0.0879, 0.8618]], "relaxed_in": "r²SCAN+rVV10", "before_relaxation": {"source": "a measured one from the Crystallography Open Database", "space_group": "P2_12_12_1", "cell": {"a": 5.77, "b": 5.923, "c": 21.056}, "sites": [["C", "4a", 0.0448, 0.0746, 0.0525], ["C", "4a", 0.0456, 0.7551, 0.6962], ["C", "4a", 0.1565, 0.1508, 0.5562], ["C", "4a", 0.2179, 0.7498, 0.1025], ["C", "4a", 0.2246, 0.4423, 0.6419], ["C", "4a", 0.2376, 0.2893, 0.2139], ["H", "4a", 0.021, 0.188, 0.541], ["H", "4a", 0.038, 0.359, 0.788], ["H", "4a", 0.044, 0.688, 0.461], ["H", "4a", 0.148, 0.201, 0.243], ["N", "4a", 0.1328, 0.47, 0.1836], ["N", "4a", 0.2446, 0.0335, 0.0273], ["S", "4a", 0.0389, 0.3922, 0.3885], ["S", "4a", 0.0429, 0.0702, 0.861]]}}, "notes_on_the_results": {"notes": ["DFT reaches this structure both by itself and after a learned potential has taken the relaxation's first steps. No distortion of lower symmetry was looked for, except any that an order of spins or orbitals brings, so the crystal may be unstable against one.", "Its volume ends 7% smaller and its cell's c ends 6% shorter than in the measured structure from which it began. The calculation leaves out thermal and zero-point expansion.", "The strongest bonds, judged by their lengths, form separate C₆H₄N₂S₂ groups, and the shortest contact between those is H–N at 2.29 Å. Between atoms other than H it is C–N at 3.33 Å.", "Another structure of this formula, a measured one (COD 2010399) in space group P2_1/c, made of separate C₆H₄N₂S₂ molecules whose atoms are bonded differently, lies 4 meV per atom above the crystal, which counts as a tie, and has nearly the same volume.", "No moments survive from a start with parallel spins.", "The band gap is indirect, from Γ to a point near k = (0.5, 0.39, 0). The least direct gap lies at the zone-boundary point k = (0.5, 0, 0). Here k is in the reciprocal axes of the conventional cell."]}, "run_times": {"relaxation_and_ground_state": ["The learned potential PET-MAD, first guess at the structure, which DFT may not use (56 atoms): 23 s on 4 vCPUs (AMD EPYC).", "r²SCAN+rVV10 single point, 2 runs (56 atoms, 16 k-points, spin-polarised): 13 to 35 s each on 16 vCPUs.", "r²SCAN+rVV10 relaxation, 5 runs (56 atoms): from 7 s (16 k-points, 2 steps) to 45 s (16 k-points, 13 steps) on 16 vCPUs, summing to 1.7 min.", "r²SCAN+rVV10 single point with band energies, 4 runs (56 atoms, 16 k-points): from 13 s (bands at 49 k-points) to 28 s (bands at 26 k-points) on 16 vCPUs, summing to 81 s.", "Together these used 64 vCPU-minutes."]}}